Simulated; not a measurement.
{"series": "RuCl2(CO)2* → RuCl(CO)2* + Cl*, on the clean faces of conductors", "what_changes": "the face", "about": "These values are gathered from the members' own records, and the series may have further members that aren't given here. A pair of members is compared in the methods that have both. The methods disagree on it if two put it in opposite orders, each by more than any stated margin, and it's otherwise too close to tell if one is within that margin. Signs are counted likewise. A percentage is null where the mean size is within the margin. Agreement between methods doesn't show that they're right.", "quantities": [{"quantity": "the reaction's energy, in eV", "methods_and_checks": ["Plane-wave PAW DFT. rev-vdW-DF2 made the structures and vibrations, from starts that learned potentials proposed, and r²SCAN+rVV10, optB88-vdW and RPBE are single points on those structures. optB88-vdW is close kin to rev-vdW-DF2, so their agreement shows little, and RPBE has no dispersion, so it binds large fragments too weakly. A star marks what is adsorbed. Each fragment is alone in its cell on a clean face, where a film that grows is crowded and rough. Energies are electronic, with no zero-point energy unless they say so. Against 9 binding energies of H, O and small molecules on Ru, Rh and Ir, derived from measurements, the mean absolute error was 0.33 eV (29% of the mean size) in rev-vdW-DF2, 0.49 (43%) in r²SCAN+rVV10, 0.33 (29%) in optB88-vdW and 0.29 (25%) in RPBE. In rev-vdW-DF2, all of them were too strong. RPBE's error is mostly that of NH₃ and two alkanes, which it binds too weakly or not at all. In rev-vdW-DF2, 7 differences between them of over 0.2 eV (0.61 on average) were 25% off, and 100% had the right sign. So rev-vdW-DF2 missed our pass mark (0.2 eV and 25%, with differences under 50% off and 85% right in sign). Trends between faces are barely tested. No measured case had a halogen, a precursor or a large ligand, or was on Mo or a compound. In all 26 whole reactions that were checked against tabulated enthalpies (of metal halides, carbonyls and RuO₄), all four methods put the way from the gaseous precursor to the film too far uphill, by a mean 1.6 to 1.9 eV a molecule (47% to 57% of the mean size). Their spread doesn't show this error, and how it's shared among the steps is unknown."], "members": [{"member": "CsCl-type RuSi(110)", "rev-vdW-DF2": 0.21, "r²SCAN+rVV10": 0.2, "optB88-vdW": 0.22, "RPBE": -0.06}, {"member": "Ru(0001)", "rev-vdW-DF2": -0.01, "r²SCAN+rVV10": -0.02, "optB88-vdW": 0.02, "RPBE": -0.1}, {"member": "RuAl(100)", "rev-vdW-DF2": -0.58, "r²SCAN+rVV10": -0.41, "optB88-vdW": -0.66, "RPBE": -1.09}, {"member": "RuAl(110)", "rev-vdW-DF2": -0.05, "r²SCAN+rVV10": 0.01, "optB88-vdW": -0.08, "RPBE": -0.24}], "agreement": {"margin": 0.05, "all methods but RPBE": {"on_each_member's_sign": {"agree": 2, "disagree": 0, "too_close_to_tell": 2}, "on_each_pair's_order": {"agree": 5, "disagree": 0, "too_close_to_tell": 1}}, "all methods": {"on_each_member's_sign": {"agree": 1, "disagree": 1, "too_close_to_tell": 2}, "on_each_pair's_order": {"agree": 4, "disagree": 0, "too_close_to_tell": 2}}, "r²SCAN+rVV10 against rev-vdW-DF2": {"on_each_member's_sign": {"agree": 2, "disagree": 0, "too_close_to_tell": 2}, "on_each_pair's_order": {"agree": 5, "disagree": 0, "too_close_to_tell": 1}, "mean_difference": 0.0525, "mean_absolute_difference_as_percent_of_the_mean_size": 29.4, "mean_absolute_difference_in_changes_between_members_as_percent_of_their_mean_size": 25.3}, "optB88-vdW against rev-vdW-DF2": {"on_each_member's_sign": {"agree": 2, "disagree": 0, "too_close_to_tell": 2}, "on_each_pair's_order": {"agree": 5, "disagree": 0, "too_close_to_tell": 1}, "mean_difference": -0.0175, "mean_absolute_difference_as_percent_of_the_mean_size": 17.6, "mean_absolute_difference_in_changes_between_members_as_percent_of_their_mean_size": 15.4}, "RPBE against rev-vdW-DF2": {"on_each_member's_sign": {"agree": 1, "disagree": 1, "too_close_to_tell": 2}, "on_each_pair's_order": {"agree": 4, "disagree": 0, "too_close_to_tell": 2}, "mean_difference": -0.265, "mean_absolute_difference_as_percent_of_the_mean_size": 124.7, "mean_absolute_difference_in_changes_between_members_as_percent_of_their_mean_size": 55.6}}}, {"quantity": "the barrier, as the rise from the reactants to the highest of them, the top and the products, in eV", "methods_and_checks": ["Plane-wave PAW DFT. rev-vdW-DF2 made the structures and vibrations, from starts that learned potentials proposed, and r²SCAN+rVV10, optB88-vdW and RPBE are single points on those structures. optB88-vdW is close kin to rev-vdW-DF2, so their agreement shows little, and RPBE has no dispersion, so it binds large fragments too weakly. A star marks what is adsorbed. Each fragment is alone in its cell on a clean face, where a film that grows is crowded and rough. Energies are electronic, with no zero-point energy unless they say so. Against 15 barriers of small molecules on Ru, Rh, Ir and NiAl, derived from measurements (three are those of functionals that match molecular beams, one of them RPBE), the mean absolute error was 0.41 eV (46% of the mean size) in rev-vdW-DF2, 0.50 (55%) in r²SCAN+rVV10, 0.35 (39%) in optB88-vdW and 0.16 (18%) in RPBE. On average rev-vdW-DF2 put the 7 from the gas 0.56 eV (77%) too low, the 5 splittings on the surface 0.29 eV (31%) too low and the 3 recombinations 0.28 eV (22%) too high. In rev-vdW-DF2, 29 differences between them of over 0.2 eV (0.87 on average) were 58% off, and 86% had the right sign. So rev-vdW-DF2 missed our pass mark (0.2 eV and 25%, with differences under 50% off and 85% right in sign). RPBE met it. Trends between faces are barely tested. No measured case had a halogen, a precursor or a large ligand, or was on Mo or a silicide. In all 26 whole reactions that were checked against tabulated enthalpies (of metal halides, carbonyls and RuO₄), all four methods put the way from the gaseous precursor to the film too far uphill, by a mean 1.6 to 1.9 eV a molecule (47% to 57% of the mean size). Their spread doesn't show this error, and how it's shared among the steps is unknown."], "members": [{"member": "CsCl-type RuSi(110)", "note": "On a rigid slab the saddle has no imaginary mode, so its lowest one is left out of the rates.", "rev-vdW-DF2": 0.73, "r²SCAN+rVV10": 0.78, "optB88-vdW": 0.71, "RPBE": 0.57}, {"member": "Ru(0001)", "rev-vdW-DF2": 0.11, "r²SCAN+rVV10": 0.09, "optB88-vdW": 0.12, "RPBE": 0.08}, {"member": "RuAl(100)", "rev-vdW-DF2": 0.32, "r²SCAN+rVV10": 0.37, "optB88-vdW": 0.26, "RPBE": 0.0}, {"member": "RuAl(110)", "rev-vdW-DF2": 0.26, "r²SCAN+rVV10": 0.37, "optB88-vdW": 0.22, "RPBE": 0.16}], "agreement": {"margin": 0.05, "all methods but RPBE": {"on_each_member's_sign": {"agree": 4, "disagree": 0}, "on_each_pair's_order": {"agree": 5, "disagree": 0, "too_close_to_tell": 1}}, "all methods": {"on_each_member's_sign": {"agree": 3, "disagree": 0, "too_close_to_tell": 1}, "on_each_pair's_order": {"agree": 4, "disagree": 2}}, "r²SCAN+rVV10 against rev-vdW-DF2": {"on_each_member's_sign": {"agree": 4, "disagree": 0}, "on_each_pair's_order": {"agree": 5, "disagree": 0, "too_close_to_tell": 1}, "mean_difference": 0.0475, "mean_absolute_difference_as_percent_of_the_mean_size": 16.2, "mean_absolute_difference_in_changes_between_members_as_percent_of_their_mean_size": 20.3}, "optB88-vdW against rev-vdW-DF2": {"on_each_member's_sign": {"agree": 4, "disagree": 0}, "on_each_pair's_order": {"agree": 5, "disagree": 0, "too_close_to_tell": 1}, "mean_difference": -0.0275, "mean_absolute_difference_as_percent_of_the_mean_size": 9.2, "mean_absolute_difference_in_changes_between_members_as_percent_of_their_mean_size": 12.0}, "RPBE against rev-vdW-DF2": {"on_each_member's_sign": {"agree": 3, "disagree": 0, "too_close_to_tell": 1}, "on_each_pair's_order": {"agree": 4, "disagree": 2}, "mean_difference": -0.153, "mean_absolute_difference_as_percent_of_the_mean_size": 43.0, "mean_absolute_difference_in_changes_between_members_as_percent_of_their_mean_size": 48.4}}}]}